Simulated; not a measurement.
{"formula": "Zr4MnNiP2", "space_group": "Pm", "property": "altermagnetism and spin splitting", "method": {"name": "r²SCAN", "program": "dft", "known_error": "Its classing of a given order agreed with a second analysis for all 137 antiferromagnets in our tests, so it is as sure as the calculated order and structure."}, "notes": ["The remaining notes are on the crystal's structure and ground state.", "r²SCAN can give a metal moments that are too large, or that the real one lacks, and can choose the wrong order."], "structure": {"cell": {"a": 5.306, "b": 3.66, "c": 7.542, "beta": 110.23}, "sites": [["Zr", "1a", 0, 0, 0], ["Zr", "1a", 0.4973, 0, 0.4887], ["Zr", "1b", 0.065, 0.5, 0.6366], ["Zr", "1b", 0.569, 0.5, 0.1438], ["Mn", "1a", 0.4213, 0, 0.8571], ["Ni", "1b", 0.136, 0.5, 0.28], ["P", "1a", 0.9302, 0, 0.354], ["P", "1b", 0.6453, 0.5, 0.7754]], "relaxed_in": "r²SCAN", "starting_structure": "a calculated one from the Open Quantum Materials Database"}, "values": {"is_altermagnet": false, "largest_spin_moment_within_a_sphere_μB": 2.91}, "ground_state": {"method": "r²SCAN", "program": "dft", "energy_above_hull_meV_per_atom": 60, "magnetic_order": "antiferromagnetic"}, "notes_on_the_results": {"notes": ["In the calculated order, spins are parallel out to 7.32 Å, and opposed in all of the Mn–Mn pairs at 7.54 Å and in all at 7.57 Å. The real crystal's pattern can be another.", "It isn't an altermagnet, since a translation takes one spin's atoms to the other's, which makes the two spins' bands the same at every k-point. None of the orders that were searched is one."]}}